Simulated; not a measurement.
{"formula": "Cr2MoO6", "space_group": "P4_2/mnm", "property": "band gap", "method": {"name": "HSE06, without phonons or spin–orbit coupling", "program": "dft", "known_error": "In our tests on 44 magnetic insulators of 3d metals, HSE06 missed the measured gap, mostly an edge of absorption, by 0.7 eV on average, and was usually too wide."}, "notes": ["HSE06's band edges were sought on its k-mesh, at points where the ground state's bands lie at or near their edges, and where its own levels pointed to a narrower gap. So a place that symmetry doesn't fix is usually taken from those bands, and is only rough.", "Coordinates of k are in the reciprocal axes of the conventional cell.", "The remaining notes are on the crystal's structure and ground state.", "r²SCAN+U can choose the wrong magnetic order, or give one to a crystal that really has none."], "structure": {"cell": {"a": 4.582, "c": 8.852}, "sites": [["Cr", "4e", 0, 0, 0.3351], ["Mo", "2a", 0, 0, 0], ["O", "4f", 0.3001, 0.3001, 0], ["O", "8j", 0.3045, 0.3045, 0.3397]], "relaxed_in": "r²SCAN+U (U = 1 eV on Cr and 2.7 eV on Mo)", "starting_structure": "a guess, made by putting other elements into another crystal's structure, and relaxing or resizing it with learned potentials"}, "values": {"band_gap_eV": 2.1, "gap_type": "indirect", "valence_top_at": "near k = (0.21, 0.21, 0.5)", "conduction_bottom_at": "Γ", "least_direct_gap_eV": 2.32, "least_direct_gap_at": "M", "sizes_of_the_largest_moments_within_atomic_spheres_μB": {"Cr": 2.41}}, "ground_state": {"method": "r²SCAN+U", "program": "dft", "energy_above_hull_meV_per_atom": 12, "band_gap_eV": 1.14, "magnetic_order": "antiferromagnetic"}, "run_times": {"this_property": ["HSE06 single point with band energies (18 atoms, 75 k-points, bands at 10 k-points, spin-polarised): 69 s on 16 vCPUs (AMD EPYC)."]}}